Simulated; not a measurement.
{"formula": "V", "space_group": "Im-3m", "property": "lattice thermal conductivity", "of": {"temperature_K": 300}, "method": {"name": "the phonons' Boltzmann equation with three-phonon, four-phonon and isotope scattering but none by electrons, and wave-like tunnelling between branches, on forces from r²SCAN", "program": "The DFT code, phono3py 4.13 and FourPhonon 1.3, with our own scripts for the force constants", "known_error": "Our test against measurement left out runs that failed such a check."}, "notes": ["In r²SCAN the crystal has no gap, or one of under 0.1 eV. Heat that electrons carry, which is most of a good metal's, is left out, and so is their scattering of phonons. In our test, InAs, InSb and black phosphorus, whose calculated gaps are under 0.1 eV, came within 13% of their measured conductivities. Cu, TiC and θ-TaN came within 15% of the lattice's part in published calculations that have that scattering, but W was 4 times as high. Al was about 2 to 3.5 times as high as published even without it.", "The supercells' electrons are smeared by 0.2 eV, which weakens any anomaly that comes from the Fermi surface.", "Wavevectors q are in the reciprocal axes of the conventional cell."], "caution": "Some of these results are doubtful; see the notes after them.", "structure": {"cell": {"a": 2.982}, "sites": [["V", "2a", 0, 0, 0]], "relaxed_in": "r²SCAN", "starting_structure": "a measured one from the Crystallography Open Database"}, "values": {"conductivity_W_per_m_K": null}, "ground_state": {"method": "r²SCAN", "program": "dft", "energy_above_hull_meV_per_atom": 0, "magnetic_order": "none"}, "notes_on_the_results": {"notes": ["The conductivity isn't settled, since the fitted force constants miss the cubic forces by 27.3%, where the limit is 25%. That is a failure of the fit, which in a magnet or a metal can come of the electrons changing their state as the atoms move.", "The solution itself came to 71.4 W/(m K), as a mean over directions. That and the figures below may be far off, and count as no values. The force constants were fitted to the forces in 66 randomly displaced supercells.", "The heat capacity is 2.90 MJ/(m³ K). In displacements as large as classical thermal motion's, the cubic forces are 14% of the harmonic ones. The strongest bonds set that figure, which says little of a loosely held atom. Over all the modes, most of which carry little heat, the phonons' widths are on average 0.8% of their frequencies. Four-phonon collisions make 6% of the scattering of those that carry the heat.", "Half of the heat is carried by phonons below 166 cm⁻¹, and nine tenths below 228, in a spectrum that reaches 276. Half is carried by free paths of over 38 nm, in modes that hold 21% of the heat capacity. Half is carried by phonons that are faster than 3.2 km/s, and half by those that live longer than 4.8 ps. These medians follow whichever modes still carry the heat, so more scattering can raise them.", "By frequency, in steps of 25 cm⁻¹ from zero, the shares of the heat are 1, 4, 5, 7, 10, 13, 16, 17, 14 and 9%, with 3% above 250. By branch, counted from the lowest at each wavevector, they are 38, 42 and 20%.", "These are the 8 modes with the largest shares of the heat on this mesh of 29,791 wavevectors, each with its number of equivalent wavevectors, its frequency, speed and lifetime, and their joint share: branch 3 at q = (1/31, 1/31, 0), ×12, 31 cm⁻¹, 6.0 km/s, 69 ps, 0.8%; branch 3 at q = (2/31, 1/31, 1/31), ×24, 54 cm⁻¹, 6.1 km/s, 34 ps, 0.6%; branch 3 at q = (3/31, 2/31, 1/31), ×48, 81 cm⁻¹, 5.7 km/s, 16 ps, 0.5%; branch 3 at q = (3/31, 1/31, 0), ×24, 74 cm⁻¹, 6.2 km/s, 20 ps, 0.3%; branch 2 at q = (1/31, 1/31, 0), ×12, 18 cm⁻¹, 3.4 km/s, 89 ps, 0.3%; branch 3 at q = (2/31, 0, 0), ×6, 49 cm⁻¹, 6.6 km/s, 59 ps, 0.3%; branch 3 at q = (4/31, 3/31, 1/31), ×48, 106 cm⁻¹, 5.1 km/s, 9.1 ps, 0.3%; branch 3 at q = (5/31, 2/31, 1/31), ×48, 119 cm⁻¹, 5.3 km/s, 6.9 ps, 0.2%. The modes nearest Γ also stand for the longer waves that the mesh misses, so their shares, and those of the lowest frequencies, depend on the mesh.", "It would be 20% higher without four-phonon scattering, the same with one isotope of each element, and 55% lower by relaxation times, which treat every collision as resisting the flow. The rise without four-phonon scattering is more than those collisions' share suggests, partly since it rests on modes with little other scattering, which are sampled coarsely. Tunnelling between modes gives under 0.5% of it. In grains of 100 nm, whose walls scatter every phonon, it is 49.5 W/(m K), or 69% as much.", "A separate calculation of its harmonic spectrum, by frozen waves, found no imaginary mode at its own wavevectors."]}, "run_times": {"this_property": ["Drawing of randomly displaced supercells: 1 s on 4 vCPUs (AMD EPYC).", "r²SCAN single point, 64 runs: from 12 s (20 atoms, 60 k-points) to 2.6 min (30 atoms, 144 k-points) on 16 vCPUs, summing to 40 min.", "r²SCAN single point, 6 runs: from 29 s (16 atoms, 72 k-points) to 32 s (18 atoms, 4×4×4 k-mesh) on 4 vCPUs (AMD EPYC), summing to 3.1 min.", "phono3py and FourPhonon, phonon Boltzmann transport with three-phonon scattering and randomly sampled four-phonon processes, after a fit of force constants to given forces (1 atom, 29,791 three-phonon q-points): 11 min on 16 vCPUs (AMD EPYC).", "Together these used 14 vCPU-hours."]}}